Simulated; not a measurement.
{"material": "amorphous Si₆₉Mg₃₁ oxide", "nominal_atomic_percent": {"Mg": 11.52, "O": 62.83, "Si": 25.65}, "how_its_cells_were_made": "The learned potential PET-MAD-S 1.6 cooled 6 melts of about 101 atoms (starting temperature 3600 to 4200 K) at 79 to 93 K/ps, with its pressure corrected to DFT's, to 45% of their starting temperature, and then to 300 K in a few ps. VASP, in r²SCAN+rVV10 without spin, then relaxed each glass's atoms and volume at 0 K. Springs kept the hot anions from pairing. So fast a quench leaves more disorder than a real glass has, and the composition may really crystallise or unmix.", "cell": "Number 1 of 6. One cell's values scatter about the glass's.", "atoms_in_the_cell": {"Mg": 12, "O": 64, "Si": 26}, "structure": {"method": "A learned potential's quench, last relaxed in r²SCAN+rVV10 by our DFT code.", "cubic_cell_side_angstrom": 11.174, "positions_angstrom": {"Mg": [[10.67, 3.86, 8.19], [4.58, 6.82, 7.59], [9.71, 4.9, 0.44], [0.79, 7.7, 3.47], [8.83, 8.13, 1.22], [0.96, 3.5, 5.69], [8.57, 4.03, 5.53], [2.17, 7.45, 9.36], [2.4, 9.24, 6.96], [1.47, 5.59, 1.03], [7.26, 10.42, 10.46], [8.46, 1.84, 1.86]], "O": [[1.21, 2.22, 4.28], [5.64, 10.54, 2.31], [3.47, 6.06, 9.0], [0.14, 7.06, 5.33], [8.86, 7.56, 4.64], [5.23, 1.3, 4.05], [7.93, 9.21, 2.47], [0.44, 2.34, 7.31], [2.39, 5.8, 5.6], [10.99, 4.73, 1.94], [7.83, 8.48, 10.51], [6.77, 0.32, 5.9], [10.56, 3.95, 10.12], [9.18, 2.15, 8.99], [9.37, 10.79, 9.47], [5.69, 8.1, 8.77], [4.92, 5.37, 6.43], [0.78, 0.36, 9.15], [7.52, 6.34, 8.8], [2.02, 6.38, 2.75], [10.41, 4.18, 4.68], [3.21, 9.08, 8.85], [8.52, 6.19, 1.24], [6.41, 4.62, 1.47], [2.11, 4.6, 10.73], [8.97, 4.48, 7.45], [3.16, 0.07, 2.84], [7.21, 0.47, 8.45], [1.53, 9.4, 4.08], [3.4, 3.41, 8.67], [5.04, 10.43, 7.64], [8.71, 3.1, 0.41], [1.4, 7.58, 7.51], [10.21, 2.29, 2.78], [1.17, 7.34, 11.03], [10.53, 1.29, 11.08], [5.38, 10.22, 10.26], [7.78, 0.21, 0.91], [1.92, 9.32, 1.49], [6.03, 6.64, 10.96], [4.56, 10.01, 4.65], [10.78, 8.09, 1.83], [7.66, 0.67, 3.37], [4.0, 4.91, 3.91], [9.43, 7.15, 7.23], [7.55, 5.88, 6.01], [2.79, 1.16, 7.54], [4.23, 7.56, 3.66], [6.96, 6.22, 3.45], [10.42, 0.43, 4.61], [7.36, 2.74, 5.0], [3.23, 3.35, 6.05], [3.87, 8.15, 6.28], [4.17, 5.99, 1.49], [6.28, 8.08, 5.23], [9.48, 0.49, 6.97], [0.65, 0.23, 2.47], [5.22, 1.92, 7.33], [8.57, 4.19, 2.92], [0.56, 5.01, 7.1], [11.14, 9.75, 10.97], [0.87, 10.9, 6.69], [4.75, 4.38, 10.62], [10.13, 9.34, 6.01]], "Si": [[6.77, 1.34, 4.62], [9.75, 2.6, 10.48], [8.8, 0.7, 8.38], [4.7, 8.43, 4.94], [3.6, 6.22, 3.0], [10.22, 3.93, 3.11], [7.26, 10.61, 2.26], [9.93, 7.79, 5.83], [7.61, 5.34, 2.26], [10.53, 10.88, 6.0], [6.82, 7.44, 9.81], [8.35, 5.95, 7.47], [1.15, 6.35, 6.51], [4.76, 9.54, 9.0], [1.2, 1.01, 7.71], [3.71, 2.51, 7.4], [7.35, 6.99, 4.79], [3.36, 4.62, 9.77], [1.83, 10.32, 2.8], [10.82, 11.11, 10.22], [3.75, 4.86, 5.52], [0.68, 8.61, 0.74], [4.63, 11.08, 3.44], [5.33, 5.39, 0.53], [6.0, 0.5, 7.3], [0.15, 1.31, 3.56]]}}, "density": {"method": "The volume that VASP's r²SCAN+rVV10 gave after the learned potential's quench.", "known_error": "It was 4% from the measured density (root mean square) in 45 oxide glasses and dense films.", "g_per_cm3": 2.44}, "thermal_conductivity": {"method": "Calculated by the harmonic theory of Allen and Feldman, in r²SCAN+rVV10 without spin, by our plane-wave PAW DFT code. That relaxed the cell's atoms again at its volume, to 0.003 eV/Å, and found its force constants by perturbation theory, at 500 eV and Γ. They were interpolated to 4×4×4 wavevectors, with the long-ranged forces of the Born charges. A mode's diffusivity sums its couplings to the others by the heat flux, and we gave that sum's delta function a Gaussian's standard deviation of 1.4 meV, which is four spacings of the lower half of the modes. The modes have Bose–Einstein statistics, and the structure is frozen at every temperature. Anharmonicity, the long free paths of sound waves, any electrons' heat and a film's interfaces are left out.", "known_error": "It usually reads low, and it failed its check on films. For about 55 bulk oxide glasses at room temperature, it gave a median 0.8 of the measured value, and 0.65 to 1.1 for eight in ten. About a quarter of those were measured as diffusivities, which we multiplied by our own heat capacities. For 19 oxide and nitride films the median was 0.8 too, but that range was 0.5 to 1.6, and it predicted the changes between one laboratory's films no better than assuming none. In–Zn and In–Ga–Zn oxides read 0.45 to 0.75, and no oxide of Hf or Zr could be checked. Other temperatures are nearly unchecked, and the cold values can be much lower still, as Si₃N₄'s was at 100 K.", "at_300_k_w_per_m_k": 0.909, "along_x_y_and_z_at_300_k_w_per_m_k": [0.884, 0.889, 0.954], "by_temperature_w_per_m_k": {"100 K": 0.448, "150 K": 0.629, "200 K": 0.755, "250 K": 0.844, "300 K": 0.909, "400 K": 0.996, "500 K": 1.05, "600 K": 1.08}}, "dielectric_response": {"method": "Perturbation theory in r²SCAN+rVV10 by our DFT code, on a shifted 2×2×2 mesh, with the ions' part from the harmonic modes at Γ. One soft mode can dominate that part in a cell.", "known_error": "These weren't themselves checked against measurements. In 356 oxide cells both constants were a median 2% above those of a method in VASP, whose static constant erred by about 25% against measured oxides. That one was 1.6 to 1.8 times too high for five of nine films with much La or Zr, and only 0.4 to 0.6 of the four highest measured constants, those of Nb₂O₅, SrTa₂O₆, LaLuO₃ and a bismuth borate.", "electronic_dielectric_constant": 2.31, "static_dielectric_constant": 5.66, "mean_born_charges_e": {"Mg": 1.98, "O": -1.63, "Si": 3.11}}, "run_times": ["r²SCAN+rVV10 relaxation, perturbation theory with a field and Allen–Feldman sums in our DFT code (102 atoms): 490 s on 16 vCPUs (AMD EPYC)."]}